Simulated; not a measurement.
{"material": "amorphous Ga₀.₆Hf₀.₄O₁.₇ on GaN", "family": "amorphous insulators on GaN and silicon carbide", "design": {"channel": "GaN", "host": "Ga", "guest": "Hf", "share": 0.4, "nitrogen": 0}, "what": "one cell of amorphous Ga₀.₆Hf₀.₄O₁.₇", "formula": "Ga24Hf16O68", "method": "Quenched from the melt with the learned potential PET-MAD, which also gave the vibrations, and relaxed with its cell in r²SCAN (our DFT code). The gap with vibrations is from one snapshot, so its difference from the gap at rest is noisy. A gap is at Γ. It passes over one filled level for every 20 anions, and up to as many empty ones that are spread over fewer than ten atoms. The optical permittivity is from r²SCAN in VASP.", "check_against_measurements": {"summary": "Barriers for holes were compared with 18 photoemission values from three groups, mostly of simple oxides on GaN. A change of insulator within one group's values was 0.63 eV off, against 1.03 eV for predicting no change, but among the metal oxides alone it was hardly better than predicting no change. Barriers for electrons failed the same check (1.6 eV off, no better than no change), and oxynitrides, the interface's own dipole and the other properties are unchecked.", "properties": {"barrier for holes": {"bar": "missed, with an error in a change of 0.63 eV, where 0.5 was allowed and predicting no change gives 1.03", "least_change_taken_as_resolved": "0.65 eV"}}, "failed": {"barrier for electrons": "an error in a change of 1.63 eV, against a bar of 0.50 and 1.60 for predicting no change"}}, "known_limit": "Against 12 measured cases on GaN and SiC, ten of this method's conduction edges were within about 0.8 eV, as often high as low. MgO's was about 3 eV too low, and that of an oxide of Al and Ti 1.5 eV too high. So a change in the barrier for electrons between insulators was no better than predicting none.", "caveats": ["By our own rule, a cell is partly crystallised if its cations' strongest Bragg peak is over half a perfect crystal's. Glassy ones have 0.15 to 0.4 of it, and some lie between.", "The hybrid's gaps of these glasses can miss those of real films by about 2 eV either way. Silica's is 9.9 eV against a measured 8.9 (Afanas'ev and Stesmans, 2000), and MgO's barriers on GaN are 2.3 eV for holes and 0.1 for electrons, against a measured 1.2 and 2.8 (Supardan and colleagues, 2019)."], "quench_ps": 13.8, "partly_crystallised": false, "density_g_cm3": 6.528, "optical_permittivity_zz": 3.463, "gap_ev": {"r2scan": 3.507, "hse06": 4.605, "dielectric_dependent_pbe0": 5.729, "dielectric_dependent_pbe0_with_vibrations": 5.328}, "cations": {"Ga": {"anions_around": 4.5, "median_bond_angstrom": 1.883}, "Hf": {"anions_around": 6.25, "median_bond_angstrom": 2.1}}, "largest_force_left_ev_angstrom": 0.043, "structure_from_learned_potential": {"lattice_angstrom": [[11.283, 0.0, 0.0], [0.0, 11.283, 0.0], [0.0, 0.0, 11.283]], "sites_fractional": [["Ga", 0.7461, 0.5636, 0.0181], ["O", 0.2752, 0.7141, 0.2801], ["O", 0.686, 0.5991, 0.1613], ["Ga", 0.3495, 0.8107, 0.8916], ["Hf", 0.7614, 0.7992, 0.9176], ["O", 0.5224, 0.09, 0.458], ["O", 0.5452, 0.1458, 0.8842], ["Hf", 0.0358, 0.7137, 0.9311], ["O", 0.8158, 0.7667, 0.5321], ["O", 0.7098, 0.976, 0.9081], ["O", 0.2499, 0.2323, 0.4458], ["O", 0.0802, 0.5404, 0.8966], ["O", 0.3079, 0.3872, 0.8784], ["O", 0.028, 0.2771, 0.8489], ["Hf", 0.6718, 0.0888, 0.7643], ["Ga", 0.4031, 0.078, 0.8257], ["Hf", 0.3177, 0.1959, 0.2837], ["O", 0.8734, 0.5003, 0.4248], ["Ga", 0.0805, 0.6963, 0.5591], ["Ga", 0.8003, 0.3468, 0.3808], ["O", 0.7968, 0.451, 0.655], ["Ga", 0.9635, 0.6145, 0.3095], ["Ga", 0.3256, 0.633, 0.6102], ["Hf", 0.264, 0.4252, 0.463], ["O", 0.1038, 0.0855, 0.6927], ["O", 0.1019, 0.7611, 0.0783], ["O", 0.8571, 0.0515, 0.7289], ["Hf", 0.1906, 0.9261, 0.6743], ["O", 0.6594, 0.6357, 0.3864], ["O", 0.249, 0.7728, 0.6041], ["O", 0.0388, 0.8358, 0.6438], ["O", 0.3071, 0.5709, 0.0529], ["Ga", 0.4031, 0.9752, 0.4539], ["Ga", 0.6746, 0.0271, 0.4468], ["O", 0.8639, 0.7423, 0.2697], ["Hf", 0.5674, 0.8369, 0.6546], ["O", 0.3722, 0.2947, 0.1226], ["O", 0.0837, 0.4165, 0.4195], ["O", 0.4755, 0.8401, 0.5039], ["Hf", 0.7565, 0.5933, 0.5444], ["Ga", 0.9366, 0.1904, 0.7513], ["O", 0.3337, 0.1359, 0.9714], ["Ga", 0.9046, 0.1466, 0.4704], ["Ga", 0.2478, 0.714, 0.1253], ["Hf", 0.2215, 0.1934, 0.6181], ["Hf", 0.6851, 0.7609, 0.2501], ["O", 0.2203, 0.7123, 0.8667], ["Ga", 0.4258, 0.9187, 0.1771], ["O", 0.2921, 0.9469, 0.8197], ["O", 0.25, 0.4128, 0.282], ["Hf", 0.0018, 0.4334, 0.5744], ["Ga", 0.6725, 0.0041, 0.0654], ["Ga", 0.5465, 0.5997, 0.7867], ["O", 0.8136, 0.4271, 0.9717], ["Ga", 0.253, 0.5449, 0.8922], ["O", 0.6181, 0.232, 0.6575], ["O", 0.7623, 0.1167, 0.126], ["O", 0.4751, 0.7605, 0.7997], ["O", 0.0107, 0.5139, 0.1988], ["O", 0.3864, 0.5782, 0.4685], ["O", 0.9288, 0.8358, 0.8471], ["O", 0.3538, 0.0119, 0.2966], ["O", 0.6549, 0.6433, 0.9069], ["O", 0.4084, 0.362, 0.5775], ["O", 0.7799, 0.2367, 0.8244], ["O", 0.6045, 0.6444, 0.637], ["O", 0.2821, 0.0193, 0.5555], ["O", 0.5617, 0.431, 0.7908], ["O", 0.472, 0.5372, 0.2481], ["O", 0.9219, 0.9852, 0.4869], ["Hf", 0.0667, 0.3437, 0.2421], ["O", 0.6935, 0.9701, 0.6014], ["O", 0.728, 0.3767, 0.2386], ["Hf", 0.9963, 0.3941, 0.9695], ["Hf", 0.8683, 0.8877, 0.6652], ["O", 0.6941, 0.8415, 0.0877], ["O", 0.9422, 0.2994, 0.1124], ["O", 0.0307, 0.7326, 0.4084], ["O", 0.9414, 0.2523, 0.5947], ["O", 0.1602, 0.1932, 0.2195], ["O", 0.5175, 0.0408, 0.1117], ["O", 0.657, 0.4127, 0.4508], ["O", 0.8721, 0.6712, 0.9937], ["O", 0.5953, 0.3133, 0.0474], ["O", 0.5054, 0.801, 0.2625], ["O", 0.1784, 0.5601, 0.5646], ["Ga", 0.4891, 0.195, 0.0327], ["Ga", 0.7004, 0.3542, 0.7416], ["O", 0.9351, 0.2544, 0.3498], ["O", 0.3725, 0.5552, 0.7486], ["O", 0.1601, 0.3555, 0.629], ["O", 0.7304, 0.9144, 0.3456], ["Ga", 0.41, 0.3719, 0.7453], ["O", 0.3545, 0.8307, 0.0559], ["Ga", 0.8899, 0.8429, 0.4006], ["Ga", 0.2583, 0.2761, 0.9922], ["Hf", 0.5471, 0.2751, 0.4919], ["Ga", 0.3566, 0.457, 0.1656], ["O", 0.4529, 0.2982, 0.347], ["O", 0.9572, 0.5996, 0.6206], ["O", 0.3538, 0.2043, 0.7323], ["O", 0.7392, 0.1812, 0.4431], ["Ga", 0.4185, 0.6738, 0.3375], ["O", 0.5114, 0.9888, 0.7302], ["O", 0.1488, 0.3691, 0.061], ["Hf", 0.76, 0.2842, 0.0894], ["Ga", 0.6259, 0.4993, 0.2897], ["O", 0.7271, 0.8068, 0.7449]]}, "structure_after_r2scan": {"lattice_angstrom": [[11.295, 0.198, 0.18], [0.198, 11.006, -0.023], [0.18, -0.023, 11.499]], "sites_fractional": [["Ga", 0.7493, 0.5547, 0.0179], ["O", 0.2701, 0.718, 0.2746], ["O", 0.6927, 0.5905, 0.1615], ["Ga", 0.3451, 0.8202, 0.8977], ["Hf", 0.751, 0.7879, 0.9038], ["O", 0.5174, 0.1119, 0.4492], ["O", 0.5378, 0.1646, 0.8715], ["Hf", 0.0317, 0.7153, 0.9313], ["O", 0.8091, 0.7477, 0.5296], ["O", 0.6954, 0.9704, 0.9], ["O", 0.2493, 0.2408, 0.4488], ["O", 0.0835, 0.5383, 0.9049], ["O", 0.3077, 0.3878, 0.8864], ["O", 0.0235, 0.2643, 0.8624], ["Hf", 0.6716, 0.089, 0.7595], ["Ga", 0.3965, 0.089, 0.8236], ["Hf", 0.323, 0.2099, 0.2864], ["O", 0.859, 0.499, 0.4249], ["Ga", 0.0762, 0.6746, 0.5593], ["Ga", 0.7896, 0.3328, 0.3869], ["O", 0.7818, 0.451, 0.6382], ["Ga", 0.9666, 0.5993, 0.3202], ["Ga", 0.3697, 0.6366, 0.6049], ["Hf", 0.2654, 0.4394, 0.4608], ["O", 0.1078, 0.0757, 0.6984], ["O", 0.089, 0.7707, 0.0758], ["O", 0.8596, 0.0362, 0.7315], ["Hf", 0.2085, 0.9144, 0.6745], ["O", 0.6414, 0.6348, 0.3746], ["O", 0.3557, 0.8013, 0.6356], ["O", 0.0617, 0.8213, 0.6422], ["O", 0.2981, 0.5806, 0.0502], ["Ga", 0.4054, 0.9886, 0.4485], ["Ga", 0.6592, 0.0149, 0.454], ["O", 0.8633, 0.729, 0.2743], ["Hf", 0.5514, 0.8419, 0.657], ["O", 0.3786, 0.2973, 0.1228], ["O", 0.0824, 0.4586, 0.4177], ["O", 0.5224, 0.8799, 0.4866], ["Hf", 0.7207, 0.5886, 0.5283], ["Ga", 0.943, 0.1732, 0.7607], ["O", 0.3385, 0.132, 0.9753], ["Ga", 0.9029, 0.1334, 0.4834], ["Ga", 0.2342, 0.728, 0.1255], ["Hf", 0.2072, 0.1975, 0.6166], ["Hf", 0.6899, 0.7607, 0.2437], ["O", 0.2147, 0.7257, 0.8658], ["Ga", 0.4249, 0.9248, 0.1711], ["O", 0.2881, 0.9574, 0.8227], ["O", 0.2451, 0.4168, 0.2792], ["Hf", 0.9767, 0.4193, 0.5605], ["Ga", 0.6775, 0.9973, 0.0584], ["Ga", 0.5377, 0.6017, 0.7993], ["O", 0.8215, 0.4119, 0.9782], ["Ga", 0.2531, 0.553, 0.8917], ["O", 0.614, 0.2347, 0.6504], ["O", 0.7808, 0.0991, 0.1096], ["O", 0.4879, 0.769, 0.8305], ["O", 0.0064, 0.5113, 0.1932], ["O", 0.4024, 0.5833, 0.4509], ["O", 0.9185, 0.8214, 0.833], ["O", 0.3606, 0.0214, 0.2949], ["O", 0.6603, 0.6254, 0.903], ["O", 0.4004, 0.3841, 0.5876], ["O", 0.7788, 0.2334, 0.8115], ["O", 0.5673, 0.6415, 0.6343], ["O", 0.2783, 0.0203, 0.5491], ["O", 0.5579, 0.4295, 0.7928], ["O", 0.4711, 0.5383, 0.2249], ["O", 0.9256, 0.9677, 0.4938], ["Hf", 0.067, 0.3456, 0.25], ["O", 0.6958, 0.9714, 0.6062], ["O", 0.7217, 0.3582, 0.2472], ["Hf", 0.0028, 0.3891, 0.9803], ["Hf", 0.87, 0.8717, 0.6609], ["O", 0.6985, 0.832, 0.0809], ["O", 0.9476, 0.2921, 0.1267], ["O", 0.0258, 0.7212, 0.4154], ["O", 0.9459, 0.2337, 0.6067], ["O", 0.1675, 0.1924, 0.2299], ["O", 0.5236, 0.0423, 0.1068], ["O", 0.6471, 0.4165, 0.4507], ["O", 0.8689, 0.6643, 0.9864], ["O", 0.6071, 0.3052, 0.0523], ["O", 0.5059, 0.8034, 0.2519], ["O", 0.2171, 0.592, 0.5678], ["Ga", 0.4959, 0.1962, 0.0267], ["Ga", 0.6959, 0.3532, 0.7346], ["O", 0.9463, 0.2658, 0.3821], ["O", 0.3722, 0.5612, 0.759], ["O", 0.1458, 0.3673, 0.6126], ["O", 0.7341, 0.9121, 0.3457], ["Ga", 0.406, 0.3752, 0.7515], ["O", 0.3415, 0.8445, 0.0593], ["Ga", 0.8848, 0.8324, 0.4011], ["Ga", 0.2633, 0.2753, 0.9996], ["Hf", 0.5322, 0.2892, 0.4994], ["Ga", 0.3466, 0.4647, 0.1594], ["O", 0.4361, 0.3307, 0.3624], ["O", 0.9761, 0.5756, 0.637], ["O", 0.339, 0.2116, 0.7258], ["O", 0.7461, 0.1701, 0.4432], ["Ga", 0.4179, 0.6745, 0.3179], ["O", 0.5058, 0.9999, 0.7275], ["O", 0.1509, 0.3666, 0.0712], ["Hf", 0.7695, 0.2733, 0.0961], ["Ga", 0.6178, 0.4926, 0.2788], ["O", 0.7169, 0.7955, 0.7347]]}, "run_times": ["r²SCAN and HSE06 on the channel's crystal in our DFT code (4 atoms): 11 s on 16 vCPUs (Intel Xeon).", "melt, quench and vibrations of the glass with PET-MAD, 6 runs (108 atoms): 5,828 to 6,264 s each on 4 vCPUs (AMD EPYC).", "r²SCAN relaxation of the glass in our DFT code, 6 runs (108 atoms): 236 to 1,474 s each on 16 vCPUs (AMD EPYC, Intel Xeon).", "levels of the glass in our DFT code, once with HSE06 and twice with dielectric-dependent PBE0, 6 runs (108 atoms): 441 to 980 s each on 16 vCPUs (AMD EPYC, Intel Xeon).", "melt and quench of the insulator on the channel with PET-MAD, 10 runs (293 atoms): 971 to 2,574 s each on 16 vCPUs (AMD EPYC, Intel Xeon).", "r²SCAN relaxation of the stack in our DFT code, 10 runs (383 atoms): 378 to 1,233 s each on 16 vCPUs (AMD EPYC, Intel Xeon)."]}